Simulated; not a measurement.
{"formula": "GdNiSb", "space_group": "F-43m", "property": "refractive index and optical absorption", "method": {"name": "r²SCAN by independent particles, moved to HSE06's gap, without excitons, local fields, phonons or spin–orbit coupling", "program": "dft", "known_error": "We have no test on magnets, and in our tests on 54 other crystals with direct gaps over 1.2 eV, it missed the refractive index measured below the gap by 3% on average."}, "notes": ["The onsets share the error of HSE06's gap. In our tests on eight compounds of Cr, Fe, Co or Ni without moments, HSE06's gap was always wider than the measured one, by 0.5 to 2.3 eV, about as much as it lay above plain r²SCAN's.", "The remaining notes are on the crystal's structure and ground state.", "r²SCAN can choose the wrong magnetic order, or give one to a crystal that really has none."], "caution": "Some of these results are doubtful; see the notes after them.", "values": {"refractive_index_at_long_wavelengths": 3.92, "electronic_permittivity": 15.4, "refractive_index_at_589_nm": 4.96, "abbe_number": null, "onset_of_direct_absorption_at_1_per_μm_eV": 1.63, "onset_above_band_gap_eV": 1.13, "onset_of_direct_absorption_at_10_per_μm_eV": 1.7, "direct_absorption_at_589_nm_per_μm": 51, "efficiency_of_an_ideal_solar_cell_0.5_μm_thick_by_direct_absorption_percent": 5.0}, "structure": {"cell": {"a": 6.374}, "sites": [["Gd", "4a", 0, 0, 0], ["Ni", "4c", 0.25, 0.25, 0.25], ["Sb", "4b", 0.5, 0.5, 0.5]], "relaxed_in": "r²SCAN", "starting_structure": "a calculated one from the Materials Project"}, "ground_state": {"method": "r²SCAN", "program": "dft", "energy_above_hull_meV_per_atom": 0, "magnetic_order": "antiferromagnetic"}, "notes_on_the_results": {"notes": ["Every transition is moved up by 0.44 eV, which makes the least direct gap 1.55 eV, as in HSE06. The band gap in HSE06 is 0.50 eV, and without phonons nothing is absorbed between the two.", "The transition across r²SCAN's least direct gap is weak: its Kane energy 2|p|²/m is 0.03 eV, as a mean over polarisations. That is summed over the 2 transitions within about 0.03 eV of the lowest. The first transition at that point whose mean Kane energy is 1 eV or more lies 1.76 eV higher.", "Up to 9 eV, the mean ε₂, smoothed, has a peak of 22 at 2.1 eV.", "Light of 589 nm lies above the direct gap, so the index there is the real part of a complex one, which we haven't tested and which can change fast with the wavelength. The mean index doesn't rise from 656 nm to 486, where it is 5.34 and 3.74, so it has no Abbe number.", "Sunlight (AM1.5G) offers 66.7 mA/cm² above the band gap of 0.50 eV, of which a film 500 nm thick on a mirror, with no reflection at its front, absorbs 25.0 by direct transitions. With only the radiative loss of a perfect absorber with that gap, a film's efficiency would be 5.0%. With so indirect a gap a real film also absorbs with a phonon's help, as silicon does, and could be far more efficient.", "In a magnet one shift for all transitions is crude, and those within an ion's own shell, which colour many such crystals, are missing. Its magnetic order, with its orbitals, has less symmetry than the given structure, and so adds to any difference between polarisations. Domains, or warmth, would average that part out. If p, d or f levels of Sb form a band edge, spin–orbit coupling mixes them, which can brighten a weak or forbidden transition, though not one that parity forbids. r²SCAN misplaces the f levels of Gd, so the transitions from or to them are unreliable.", "The order of its spins splits polarisations that the given structure makes alike, so the spread of the onsets is unsure, and the birefringence may owe something to that order.", "The remaining notes are on the crystal's structure and ground state.", "Learned potentials relaxed some other structures of this formula and put them higher, and DFT didn't calculate them, so one may still be lower.", "Without spin–orbit coupling, a narrow gap in r²SCAN of a compound of Sb, Te, Hg or Tl can be too wide as well as too narrow."]}, "run_times": {"this_property": ["HSE06 single point with band energies (6 atoms, 64 k-points, bands at 1 k-point, spin-polarised): 39 s on 16 vCPUs (AMD EPYC).", "PBEsol+U single point (6 atoms, 25 k-points, spin-polarised): 5 s on 4 vCPUs (AMD EPYC).", "HSE06 single point (6 atoms, 64 k-points, spin-polarised): 64 s on 16 vCPUs (AMD EPYC).", "r²SCAN single point with independent-particle optics, 2 runs (6 atoms, 256 k-points, spin-polarised): 74 s (1 k-point for the optics, 44 empty bands) and 6.7 min (60 empty bands) on 4 vCPUs (AMD EPYC).", "Together these used 59 vCPU-minutes."]}}